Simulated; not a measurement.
{"formula": "MgZnTe2", "space_group": "R3m", "property": "electric field gradients and quadrupole couplings", "method": {"name": "r²SCAN+rVV10", "program": "dft", "known_error": "In our tests on 74 crystals, 83 quadrupole couplings of various elements lay typically 10% from the measured ones, and within 25% four times in five, though small ones can be far off."}, "notes": ["The gradients are for atoms at rest. Vzz is the tensor's principal value of largest size. A coupling is the size of eQVzz/h, for the isotope's tabulated quadrupole moment Q (Stone, IAEA, INDC(NDS)-0833, 2021). A site's number counts its element's sites in the structure's order.", "Spin–orbit coupling is left out, which can move the gradients at and beside Te. In our tests it moved some heavy elements' by next to nothing, and Bi's in Bi₂Se₃ by over half.", "The remaining notes are on the crystal's structure and ground state.", "The gap in r²SCAN+rVV10 is typically 20 to 30% too narrow, by our tests.", "With spin–orbit coupling a gap in r²SCAN+rVV10 is usually too narrow, so it needn't be nearer the real one than the gap without."], "caution": "The crystal's structure or ground state is in some doubt; see the notes after the results.", "values": {"sites": {"Mg": {"Vzz_1e21_V_per_m2": -0.017, "asymmetry": 0.0, "isotope": "25Mg", "quadrupole_coupling_size_MHz": 0.079, "highest_NQR_line_MHz": 0.024}, "Zn": {"Vzz_1e21_V_per_m2": -0.33, "asymmetry": 0.0, "Vzz_axis": "along c (towards a neighbouring Te)", "isotope": "67Zn", "quadrupole_coupling_size_MHz": 0.959, "highest_NQR_line_MHz": 0.288}, "Te1": {"Vzz_1e21_V_per_m2": -13.1, "asymmetry": 0.0}, "Te2": {"Vzz_1e21_V_per_m2": 14.1, "asymmetry": 0.0}}}, "structure": {"cell": {"a": 4.413, "c": 21.85}, "sites": [["Mg", "3a", 0, 0, 0], ["Zn", "3a", 0, 0, 0.4994], ["Te", "3a", 0, 0, 0.1277], ["Te", "3a", 0, 0, 0.6202]], "relaxed_in": "r²SCAN+rVV10", "starting_structure": "a calculated one from the Alexandria database"}, "ground_state": {"method": "r²SCAN+rVV10", "program": "dft", "energy_above_hull_meV_per_atom": 24, "magnetic_order": "none"}, "notes_on_the_results": {"notes": ["The remaining notes are on the crystal's structure and ground state.", "Another structure of this formula, one from Alexandria in space group I-42d, lies 9 meV per atom below the crystal."]}, "run_times": {"this_property": ["r²SCAN+rVV10 single point with electric field gradients (4 atoms, 338 k-points): 14 s on 4 vCPUs (Intel Xeon)."]}}